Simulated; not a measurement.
{"formula": "ScZr4", "space_group": "I4/m", "property": "electric field gradients and quadrupole couplings", "method": {"name": "r²SCAN", "program": "dft", "known_error": "In our tests on 74 crystals, 83 quadrupole couplings of various elements lay typically 10% from the measured ones, and within 25% four times in five, though small ones can be far off."}, "notes": ["The gradients are for atoms at rest. Vzz is the tensor's principal value of largest size. A coupling is the size of eQVzz/h, for the isotope's tabulated quadrupole moment Q (Stone, IAEA, INDC(NDS)-0833, 2021)."], "caution": "Some of these results are doubtful; see the notes after them.", "values": {"sites": {"Sc": {"Vzz_1e21_V_per_m2": -0.19, "asymmetry": 0.0, "Vzz_axis": "along c", "isotope": "45Sc", "quadrupole_coupling_size_MHz": 1.0, "highest_NQR_line_MHz": 0.215}, "Zr": {"Vzz_1e21_V_per_m2": -0.8, "asymmetry": 0.16, "isotope": "91Zr", "quadrupole_coupling_size_MHz": 3.38, "highest_NQR_line_MHz": 1.01}}}, "structure": {"cell": {"a": 7.202, "c": 4.509}, "sites": [["Sc", "2a", 0, 0, 0], ["Zr", "8h", 0.1999, 0.4001, 0]], "relaxed_in": "r²SCAN", "starting_structure": "a calculated one from the Alexandria database"}, "ground_state": {"method": "r²SCAN", "program": "dft", "energy_above_hull_meV_per_atom": 82, "magnetic_order": "none"}, "notes_on_the_results": {"notes": ["At Zr, a coarser mesh of k-points may change the gradient by up to a quarter, or by 0.04 × 10²¹ V/m² where it is small.", "The remaining notes are on the crystal's structure and ground state.", "Another structure of this formula, one from Alexandria in space group Imma, lies 31 meV per atom below the crystal."]}, "run_times": {"this_property": ["r²SCAN single point with electric field gradients, 2 runs (5 atoms): 5 s (2,048 k-points) and 12 s (4,000 k-points) on 16 vCPUs."]}}